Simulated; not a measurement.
{"formula": "Sr4Ta2O9", "space_group": "P6_3/m", "property": "electric field gradients and quadrupole couplings", "method": {"name": "r²SCAN", "program": "dft", "known_error": "In our tests on 74 crystals, 83 quadrupole couplings of various elements lay typically 10% from the measured ones, and within 25% four times in five, though small ones can be far off."}, "notes": ["The gradients are for atoms at rest. Vzz is the tensor's principal value of largest size. A coupling is the size of eQVzz/h, for the isotope's tabulated quadrupole moment Q (Stone, IAEA, INDC(NDS)-0833, 2021). A site's number counts its element's sites in the structure's order.", "Spin–orbit coupling is left out, which can move the gradients at and beside Ta. In our tests it moved some heavy elements' by next to nothing, and Bi's in Bi₂Se₃ by over half.", "The remaining notes are on the crystal's structure and ground state.", "In a wide-gap oxide of Ti, V, Nb, Ta, Mo or W, the gap in r²SCAN is typically 0 to 15% below the measured edge of absorption, by our tests."], "caution": "Some of these results are doubtful; see the notes after them.", "structure": {"cell": {"a": 5.886, "c": 15.69}, "sites": [["Sr", "2a", 0, 0, 0.25], ["Sr", "2b", 0, 0, 0], ["Sr", "4f", "1/3", "2/3", 0.1374], ["Ta", "4f", "1/3", "2/3", 0.6548], ["O", "6h", 0.4496, 0.04, 0.25], ["O", "12i", 0.0823, 0.3505, 0.6029]], "relaxed_in": "r²SCAN", "starting_structure": "a calculated one from the Materials Project"}, "values": {"sites": {"Sr1": {"Vzz_1e21_V_per_m2": 6.1, "asymmetry": 0.0, "isotope": "87Sr", "quadrupole_coupling_size_MHz": 45.0, "highest_NQR_line_MHz": 7.49}, "Sr2": {"Vzz_1e21_V_per_m2": -7.18, "asymmetry": 0.0, "isotope": "87Sr", "quadrupole_coupling_size_MHz": 52.9, "highest_NQR_line_MHz": 8.82}, "Sr3": {"Vzz_1e21_V_per_m2": 9.17, "asymmetry": 0.0, "isotope": "87Sr", "quadrupole_coupling_size_MHz": 67.6, "highest_NQR_line_MHz": 11.3}, "Ta": {"Vzz_1e21_V_per_m2": 21.3, "asymmetry": 0.0, "isotope": "181Ta", "quadrupole_coupling_size_MHz": 1635, "highest_NQR_line_MHz": 350}, "O1": {"Vzz_1e21_V_per_m2": -3.17, "asymmetry": 0.89, "Vzz_axis": "at right angles to c", "isotope": "17O", "quadrupole_coupling_size_MHz": 1.96, "highest_NQR_line_MHz": 0.528}, "O2": {"Vzz_1e21_V_per_m2": 1.35, "asymmetry": 0.7, "Vzz_axis": "at 85° to its shortest bond (to Ta)", "isotope": "17O", "quadrupole_coupling_size_MHz": 0.837, "highest_NQR_line_MHz": 0.233}}}, "ground_state": {"method": "r²SCAN", "program": "dft", "energy_above_hull_meV_per_atom": 7, "magnetic_order": "none"}, "notes_on_the_results": {"notes": ["By Löwdin's projections, O1's p orbital along the axis of Vzz holds 1.72 electrons, and the two across it 1.65 each on average; O2's p orbital along the axis of Vzz holds 1.65 electrons, and the two across it 1.65 each on average. These counts move charge from anions to cations, so they compare only between sites with like neighbours, and to about 0.03 electron. In our tests an imbalance of under 0.2 electron followed the gradient poorly.", "Where the asymmetry is near 1, Vzz's sign and axis say little.", "The remaining notes are on the crystal's structure and ground state.", "The crystal's relaxation began in space group P-1 with 30 atoms in the primitive cell, and ended within 0.03 Å of the higher symmetry of space group P6_3/m.", "The crystal lies 7 meV per atom above another structure of this formula, one from Alexandria in space group P2_1/c."]}, "run_times": {"this_property": ["r²SCAN single point with electric field gradients (30 atoms, 112 k-points): 19 s on 16 vCPUs (AMD EPYC).", "r²SCAN single point (30 atoms, 112 k-points): 29 s on 16 vCPUs (AMD EPYC).", "Together these used 13 vCPU-minutes."]}}